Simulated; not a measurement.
{"formula": "YNiRu2Ga4", "space_group": "R-3m", "property": "Bader charges", "method": {"name": "r²SCAN, with Bader's analysis of the density", "program": "our DFT code", "known_error": "In our tests on over 100 crystals, our DFT code's and VASP's mean charges of an element differed by 0.01 e in the median, and by about 0.3 e at most, in perchlorates, where our DFT code's match a calculation with all the electrons."}, "notes": ["Sites are numbered by element in the order of the structure's list, and are given only where an element's atoms differ by 0.05 e or more.", "A Bader charge is not an oxidation state: in a salt it's usually smaller, and in an alloy it also counts how the atoms share the space.", "Our own script averages the atoms' charges, and gives any maximum of the density on a bond between two like atoms of a non-metal or metalloid to those atoms.", "Electrons between the atoms, as in an electride, count as an atom's unless the density has a maximum there."], "values": {"mean_charges_e": {"Y": 1.68, "Ni": -0.19, "Ru": -0.92, "Ga": 0.09}, "charges_of_unlike_sites_e": {"Ga1": 0.42, "Ga2": -0.25}, "mean_basin_volumes_Å3": {"Y": 16.2, "Ni": 11.7, "Ru": 19.7, "Ga": 14.9}}, "structure": {"cell": {"a": 4.174, "c": 25.211}, "sites": [["Y", "3a", 0, 0, 0], ["Ni", "3b", 0, 0, 0.5], ["Ru", "6c", 0, 0, 0.2328], ["Ga", "6c", 0, 0, 0.1318], ["Ga", "6c", 0, 0, 0.402]], "relaxed_in": "r²SCAN", "starting_structure": "a calculated one from the Alexandria database"}, "ground_state": {"method": "r²SCAN", "program": "our DFT code", "energy_above_hull_meV_per_atom": 92, "magnetic_order": "none"}, "run_times": {"this_property": ["Our DFT code, r²SCAN single point with Bader charges (8 atoms, 722 k-points): 26 s on 4 vCPUs (AMD EPYC)."]}}